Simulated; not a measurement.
{"formula": "Sc4Co3Au", "space_group": "P4/mmm", "property": "plasma frequency and Fermi velocity", "method": {"name": "r²SCAN", "program": "The DFT code and BoltzTraP2 26.3.1", "known_error": "In our tests on 28 metals, its plasma frequencies missed the measured ones by 13% in the median and were mostly too high, most of all in the magnets Fe and FeSn, at 1.7 and 2.6 times the measured."}, "notes": ["BoltzTraP2 interpolated the bands from 1386 irreducible k-points. The sums over the Fermi surface are at 300 K, without spin–orbit coupling. The plasma frequency is Drude's, unscreened. All electrons are taken to have one mean free path λ, which isn't calculated. Correlations that make electrons heavier are left out.", "These are the figures of the magnetic order that is given, and can change much with that order.", "The remaining notes are on the crystal's structure and ground state.", "r²SCAN puts the magnetic metals Cr, Fe and Co too low in energy beside many of their compounds, so one that has been made can seem unstable, most of all where that element is among its competing phases.", "r²SCAN can give a metal moments that are too large, or that the real one lacks, and can choose the wrong order."], "caution": "The crystal's structure or ground state is in some doubt; see the notes after the results.", "values": {"plasma_frequency_eV": 3.55, "rms_fermi_velocity_1e5_m_per_s": 4.53, "resistivity_times_mean_free_path_1e-16_ohm_m2": 20.1, "lowest_plasma_frequency_eV": 1.33, "highest_plasma_frequency_eV": 4.25, "resistivity_times_mean_free_path_along_best_axis_1e-16_ohm_m2": 14.7, "resistivity_times_mean_free_path_along_worst_axis_1e-16_ohm_m2": 77.9}, "structure": {"cell": {"a": 3.179, "c": 13.097}, "sites": [["Sc", "2g", 0, 0, 0.1189], ["Sc", "2g", 0, 0, 0.3569], ["Co", "1c", 0.5, 0.5, 0], ["Co", "2h", 0.5, 0.5, 0.2434], ["Au", "1d", 0.5, 0.5, 0.5]], "relaxed_in": "r²SCAN", "starting_structure": "a guess, made by putting other elements into another crystal's structure, and relaxing or resizing it with learned potentials"}, "ground_state": {"method": "r²SCAN", "program": "dft", "energy_above_hull_meV_per_atom": 2, "magnetic_order": "antiferromagnetic", "kind_of_order_is_decided_in_this_method": false}, "notes_on_the_results": {"notes": ["The plasma frequency is 4.25 eV in the ab plane and 1.33 along c, with a root mean square of 3.55. On their own k-mesh, these sums have 0.39 states per eV and atom at the Fermi level.", "The resistivity times λ is 14.7 × 10⁻¹⁶ Ω m² in the ab plane and 77.9 along c, with a harmonic mean of 20.1.", "The remaining notes are on the crystal's structure and ground state.", "The magnetic order is undecided, since the lowest states are too close to rank with confidence.", "Against the structure on which the magnetic orders were first compared, the lowest one's relaxation strains the crystal by up to 1.9%."]}, "run_times": {"this_property": ["r²SCAN single point with band energies, 13 runs (16 atoms, 338 k-points, spin-polarised): from 34 s (bands at 49 k-points) to 99 s (bands at 320 k-points) on 16 vCPUs (AMD EPYC), summing to 16 min.", "BoltzTraP2, band interpolation and Boltzmann transport, 5 runs (16 atoms): from 10 s (20 bands, 578 irreducible k-points) to 41 s (22 bands, 1,386 irreducible k-points) on 4 vCPUs (Intel Xeon), summing to 86 s.", "Together these used 4.4 vCPU-hours."]}}